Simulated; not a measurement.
{"formula": "YCrAl5", "space_group": "P4/mmm", "property": "plasma frequency and Fermi velocity", "method": {"name": "r²SCAN", "program": "The DFT code and BoltzTraP2 26.3.1", "known_error": "In our tests on 28 metals, its plasma frequencies missed the measured ones by 13% in the median and were mostly too high, most of all in the magnets Fe and FeSn, at 1.7 and 2.6 times the measured."}, "notes": ["BoltzTraP2 interpolated the bands from 360 irreducible k-points. The sums over the Fermi surface are at 300 K, without spin–orbit coupling. The plasma frequency is Drude's, unscreened. All electrons are taken to have one mean free path λ, which isn't calculated. Correlations that make electrons heavier are left out.", "These are the figures of the magnetic order that is given, and can change much with that order.", "The remaining notes are on the crystal's structure and ground state.", "r²SCAN puts the magnetic metals Cr, Fe and Co too low in energy beside many of their compounds, so one that has been made can seem unstable, most of all where that element is among its competing phases.", "r²SCAN can give a metal moments that are too large, or that the real one lacks, and can choose the wrong order."], "structure": {"cell": {"a": 4.32, "c": 6.968}, "sites": [["Y", "1a", 0, 0, 0], ["Cr", "1b", 0, 0, 0.5], ["Al", "1c", 0.5, 0.5, 0], ["Al", "4i", 0, 0.5, 0.3017]], "relaxed_in": "r²SCAN", "starting_structure": "a calculated one from the Alexandria database"}, "values": {"plasma_frequency_eV": 4.95, "rms_fermi_velocity_1e5_m_per_s": 6.98, "resistivity_times_mean_free_path_1e-16_ohm_m2": 14.8, "lowest_plasma_frequency_eV": 4.62, "highest_plasma_frequency_eV": 5.56, "resistivity_times_mean_free_path_along_best_axis_1e-16_ohm_m2": 11.8, "resistivity_times_mean_free_path_along_worst_axis_1e-16_ohm_m2": 16.9, "spin_polarisation_of_current_percent": -29}, "ground_state": {"method": "r²SCAN", "program": "dft", "energy_above_hull_meV_per_atom": 115, "magnetic_order": "ferromagnetic"}, "notes_on_the_results": {"notes": ["The plasma frequency is 4.62 eV in the ab plane and 5.56 along c, with a root mean square of 4.95.", "The resistivity times λ is 16.9 × 10⁻¹⁶ Ω m² in the ab plane and 11.8 along c, with a harmonic mean of 14.8.", "The mean plasma frequency is 2.94 eV for the majority spin and 3.98 eV for the minority spin, which add in squares. In these sums the two spins have 0.13 and 0.22 states per eV and atom, with root-mean-square velocities of 6.78 and 7.09 × 10⁵ m/s. With one relaxation time, the current's spin polarisation is 29%, in favour of the minority spin."]}, "run_times": {"this_property": ["r²SCAN single point with band energies, 5 runs (7 atoms, 768 k-points, spin-polarised): from 6 s (bands at 72 k-points) to 10 s (bands at 320 k-points) on 16 vCPUs (AMD EPYC), summing to 37 s.", "BoltzTraP2, band interpolation and Boltzmann transport, 3 runs (7 atoms, 8 bands): from 11 s (360 irreducible k-points) to 15 s (72 irreducible k-points) on 4 vCPUs (Intel Xeon), summing to 38 s.", "Together these used 12 vCPU-minutes."]}}